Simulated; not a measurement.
{"formula": "P", "space_group": "Cmce", "property": "dilute substitutional solute", "of": {"solute": "B", "on_the_site_of": "P"}, "method": {"name": "r²SCAN+rVV10 supercell, relaxed in a fixed cell and corrected for its strain", "program": "dft", "known_error": "In pure non-magnetic metals, plain r²SCAN missed 22 measured heats of solution by 0.13 eV on average and up to 0.5, 32 changes of volume by 0.6 Å³ and up to 3.8, with transition metals' the worst, and 18 bindings with a vacancy by 0.07 eV and up to 0.2, and all three heats at saturation were 0.3 to 0.7 eV too high."}, "notes": ["One atom of B took the place of one of P in a supercell of 48 atoms that repeats every 9.9 Å, and the atoms were relaxed in the fixed cell.", "No site between the atoms was calculated. Each relaxation kept its starting symmetry, so a lower form with less would have been missed. Zero-point motion and the entropy of vibrations are left out."], "caution": "Some of these results are doubtful; see the notes after them.", "structure": {"cell": {"a": 3.302, "b": 10.695, "c": 4.467}, "sites": [["P", "8f", 0, 0.0991, 0.0851]], "relaxed_in": "r²SCAN+rVV10", "starting_structure": "a measured one from the Crystallography Open Database"}, "values": {"replaces": "P", "heat_of_solution_from_its_element_eV": 0.8, "heat_of_solution_at_saturation_eV": 1.79, "change_of_volume_Å3_per_solute_atom": -1.1, "strongest_binding_with_a_neighbouring_vacancy_eV": null}, "ground_state": {"method": "r²SCAN+rVV10", "program": "dft", "energy_above_hull_meV_per_atom": 0, "magnetic_order": "none"}, "notes_on_the_results": {"notes": ["With a vacancy of P at 2.21 Å, a check fails. The electrons or holes that it frees crowd the bands of so small a supercell, which can make its energy far too high. So any figure below for the binding energy is only as calculated, and doesn't count as a value.", "Its heat of solution is 0.80 eV, counted from α-rhombohedral B (space group R-3m). At saturation the heat is 1.79 eV, with a chemical potential, counted from the element at 0 K, of −0.99 eV for B, in equilibrium with solid BP from the Materials Project. The higher that is, the less dissolves.", "Relaxing moves the nearest atoms: 3 P by 0.13 Å inwards on average. By the cell's stress and the host's bulk modulus, each atom of B would shrink the crystal by 1.1 Å³, or 6% of a mean atom's volume. No moment was put on the solute.", "Its binding energy with a vacancy of P at 2.21 Å is −0.27 eV, so they repel. There the B moves 1.15 Å away from the empty site. With other neighbours it is −1.18 eV for P at 2.25 Å. Each is counted from the solute and the vacancy in cells of their own, with every cell corrected for its strain.", "Only the neutral solute was calculated. The host's bands only touch or overlap slightly, so the real crystal may have a gap, and a charged solute may then cost less.", "The remaining notes are on the crystal's structure and ground state.", "The ground state's bands, in r²SCAN+rVV10, touch or overlap only slightly, and that functional can close a real gap."]}, "run_times": {"this_property": ["Choice of a supercell: 2 s on 16 vCPUs (Intel Xeon).", "r²SCAN+rVV10 single point, 3 runs (4 atoms, 1,728 k-points): 8 to 9 s each on 4 vCPUs (AMD EPYC), summing to 26 s.", "r²SCAN+rVV10 single point, 4 runs (144 k-points): from 47 s to 92 s (both of those: 47 atoms) on 16 vCPUs (AMD EPYC), summing to 4.4 min.", "r²SCAN+rVV10 relaxation in a fixed cell, 8 runs (16 k-points): from 16 s (48 atoms, 6 steps) to 45 s (47 atoms, 13 steps) on 16 vCPUs, summing to 3.5 min.", "Together these used 2.1 vCPU-hours.", "Its runs, timed or not, include those on the perfect crystal, but not any shared ones behind its elements' energies and its competing phases."]}}